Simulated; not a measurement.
{"formula": "PdRhGeO6", "space_group": "P4_2nm", "property": "magnetocrystalline anisotropy and orbital moments", "method": {"name": "r²SCAN with spin–orbit coupling", "program": "dft", "known_error": "Our tests hardly cover such a crystal, and so don't give its error."}, "notes": ["These values belong to the calculated collinear order, which may well not be the real one, and another order would have others.", "With 4d and 5d ions we have set three insulators against measurements, whose sizes are uncertain by a factor of two or three. For SrRu₂O₆ and NaOsO₃ r²SCAN gave the measured easy axis, but a smaller size, by up to about five times, or fifteen with canting left out. For (NH₄)₂ReF₆, with rubidium standing in for its ammonium, it gave about twice the size that a powder's susceptibility suggests, and the other sign.", "The finest k-mesh has 405 points, with a smearing of 0.05 eV.", "The anisotropy is for 0 K, and includes the dipolar energy.", "An element's sites are numbered as they come in the structure.", "The remaining notes are on the crystal's structure and ground state.", "r²SCAN can choose the wrong magnetic order, or give one to a crystal that really has none."], "caution": "Some of these results are doubtful; see the notes after them.", "values": {"spin_magnetisation_T": 0.13}, "structure": {"cell": {"a": 4.471, "c": 9.109}, "sites": [["Pd", "2a", 0, 0, 0], ["Rh", "2a", 0, 0, 0.3344], ["Ge", "2a", 0, 0, 0.6661], ["O", "4c", 0.1887, 0.1887, 0.5062], ["O", "4c", 0.1928, 0.1928, 0.827], ["O", "4c", 0.2014, 0.2014, 0.168]], "relaxed_in": "r²SCAN", "starting_structure": "a calculated one from the Alexandria database"}, "ground_state": {"method": "r²SCAN", "program": "dft", "energy_above_hull_meV_per_atom": 39, "magnetic_order": "ferromagnetic"}, "notes_on_the_results": {"notes": ["These values may be far off, even in sign, since it is an insulator whose Rh has 3 of one spin's d orbitals, and 2 of the other's, over 80% full.", "The anisotropy is from self-consistent runs with spin–orbit coupling, since second variation fails for it. In r²SCAN, without the coupling, the spin moments within atomic spheres are Rh 0.44, O1 0.05, O2 0.10, O3 0.06 μB. Without spin–orbit coupling, and on a rough k-mesh, the gap is about 0.2 eV. With the coupling, the narrowest in the self-consistent runs is 0.21 eV.", "The easy axis comes out as c. Spins at right angles to it, along a, cost 0.42 meV per magnetic atom more, so K = 0.74 MJ/m³, to within about 0.01 from the k-points.", "No orbital moments are given, since they come from second variation, which fails for this crystal.", "The anisotropy field 2|K|/M would be 14.5 T and the hardness 7.54, but no field, magnetic hardness or energy product is given as a value where μ₀M is under 0.2 T.", "In the self-consistent runs the spins cant by up to 4°.", "The remaining notes are on the crystal's structure and ground state.", "Without a U, the gap in r²SCAN of a compound with moments on an open d shell can be several times too narrow.", "The ground state leaves out spin–orbit coupling, which is strong on Rh, and can change or remove the moments, and with them the order and any gap."]}, "run_times": {"this_property": ["r²SCAN single point with force-theorem magnetic anisotropy, stopped by an error (18 atoms, 72 k-points, spin-polarised): 49 s on 16 vCPUs (Intel Xeon).", "r²SCAN single point (18 atoms, 72 k-points, spin-polarised): 35 s on 4 vCPUs (AMD EPYC).", "pymatgen, Ewald sums of magnetic dipoles: 1 s on 4 vCPUs (AMD EPYC).", "r²SCAN+SOC single point, 8 runs (18 atoms): from 47 s to 6.2 min (both of those: 72 k-points) on 16 vCPUs, summing to 19 min.", "Together these used 5.3 vCPU-hours."]}}